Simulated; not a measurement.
{"formula": "KCu4AsS4", "space_group": "P2_1", "property": "relaxed structure and ground state", "method": {"name": "RPBE", "program": "dft", "in_general": "The crystal is relaxed with density functional theory in a plane-wave PAW code, using RPBE, a GGA functional, with spin. DFT starts from a learned potential's guess (PET-MAD or PET-OMat) where that lies near the starting structure, and from the starting structure too where the guess goes far. A few collinear magnetic orders are tried wherever a moment survives, and the relaxation keeps the starting symmetry unless such an order lowers it. All this is at 0 K, for perfectly ordered crystals, without zero-point energy, spin–orbit coupling, a Hubbard U or long-range dispersion forces."}, "structure": {"cell": {"a": 6.732, "b": 6.598, "c": 10.478, "beta": 106.76}, "sites": [["K", "2a", 0.1516, 0, 0.1403], ["Cu", "2a", 0.1299, 0.5678, 0.4004], ["Cu", "2a", 0.2085, 0.2198, 0.5416], ["Cu", "2a", 0.371, 0.1777, 0.9033], ["Cu", "2a", 0.4805, 0.9304, 0.5075], ["As", "2a", 0.3015, 0.7139, 0.7472], ["S", "2a", 0.0436, 0.5183, 0.5978], ["S", "2a", 0.1026, 0.9674, 0.7996], ["S", "2a", 0.3616, 0.516, 0.9386], ["S", "2a", 0.4339, 0.6896, 0.3561]], "relaxed_in": "RPBE", "starting_structure": "a measured one from the Crystallography Open Database", "before_relaxation": {"space_group": "P2_1", "cell": {"a": 6.616, "b": 6.387, "c": 9.557, "beta": 103.38}, "sites": [["K", "2a", 0.1787, 0, 0.1367], ["Cu", "2a", 0.1379, 0.4965, 0.3891], ["Cu", "2a", 0.2065, 0.1414, 0.5634], ["Cu", "2a", 0.426, 0.1211, 0.8755], ["Cu", "2a", 0.4773, 0.8515, 0.5144], ["As", "2a", 0.2947, 0.6365, 0.7478], ["S", "2a", 0.035, 0.4436, 0.6034], ["S", "2a", 0.1169, 0.9042, 0.8069], ["S", "2a", 0.3341, 0.4398, 0.9491], ["S", "2a", 0.4385, 0.6191, 0.3415]]}}, "values": {"volume_Å3_per_atom": 22.28, "density_g_per_cm3": 3.7, "formation_energy_eV_per_atom": -0.341, "band_gap_eV": 1.36, "least_direct_gap_eV": 1.38, "magnetic_order": "none"}, "measured": ["Measured at an unlisted temperature: a = 6.616 Å, b = 6.387 Å, c = 9.557 Å and β = 103.38° (Yao et al., Journal of Solid State Chemistry, 2012; COD 1562758). The relaxed volume is 13.4% larger. In the measured cell, the relaxed fractional coordinates put the farthest atom 0.50 Å from its measured place. One Cu atom's 4 nearest S in the measured crystal lie at a mean of 2.37 Å, and in the relaxed one the same atoms lie at a mean of 2.56 Å. Either the calculation or the measurement may be at fault, since published coordinates are often much less sure than the cell."], "notes_on_the_results": {"notes": ["Relaxed KCu₄AsS₄: space group P2_1, 20 atoms in the primitive cell, 22.28 Å³ per atom, 3.70 g/cm³", "Neighbours: K has 6 S at 3.23 to 3.67 Å, 1 Cu at 3.44 Å and 2 As at 3.80 and 3.84 Å [1 more S at 4.04 Å]. Cu1 has 4 S (3 at 2.32 to 2.37 and 1 at 3.20 Å) and 3 Cu (1 at 2.68, 1 at 2.70 and 1 at 2.71 Å) [CuS₄, with angles of 87 to 132°; 1 more S at 3.81 Å]. Cu2 has 3 S (1 at 2.31, 1 at 2.34 and 1 at 2.42 Å) and 4 Cu at 2.68 to 2.74 Å. Cu3 has 3 S (1 at 2.27, 1 at 2.29 and 1 at 2.32 Å) [CuS₃, with angles of 113, 114 and 128°]. Cu4 has 2 S at 2.20 Å (171° apart) and 3 Cu (2 at 2.68 and 1 at 2.74 Å). As has 3 S (1 at 2.31, 1 at 2.33 and 1 at 2.36 Å) and 2 K at 3.80 and 3.84 Å. S1 has 4 Cu (3 at 2.31 to 2.42 and 1 at 3.20 Å), 1 As at 2.36 Å and 1 K at 3.37 Å. S2 and S3 have 2 Cu at 2.27 to 2.32 Å, 1 As at 2.31 to 2.33 Å and 2 K at 3.31 to 3.67 Å. S4 has 4 Cu (2 at 2.20, 1 at 2.34 and 1 at 2.37 Å) and 1 K at 3.23 Å.", "DFT ends in this structure both from the starting structure and from a learned potential's guess.", "Formation energy: −0.341 eV per atom, from bcc K (space group Im-3m), fcc Cu (space group Fm-3m), grey As (space group R-3m) and orthorhombic S₈ (space group Fddd).", "Magnetism: no moments survive from a start with parallel spins.", "Band gap (RPBE): 1.36 eV, indirect, from the zone-boundary point k = (0.5, 0, −0.5) to a point near k = (0.17, 0, −0.24). The least direct gap is 1.38 eV, at a point near k = (0.2, 0, −0.24). Here k is in the reciprocal axes of the conventional cell."]}, "run_times": {"this_calculation": ["RPBE single point, 3 runs (20 atoms): from 40 s (24 k-points, spin-polarised) to 54 s (90 k-points) on 4 vCPUs (Intel Xeon), summing to 2.2 min.", "RPBE relaxation, 3 runs (20 atoms): from 19 s (12 k-points, 2 steps) to 78 s (24 k-points, 10 steps) on 4 vCPUs (Intel Xeon), summing to 2.6 min.", "RPBE relaxation (20 atoms, 24 k-points, 2 steps): 8 s on 16 vCPUs (AMD EPYC).", "RPBE single point with band energies (20 atoms, 24 k-points, bands at 75 k-points): 45 s on 16 vCPUs (Intel Xeon).", "RPBE single point with band energies, 3 runs (20 atoms, 24 k-points): from 20 s (bands at 10 k-points) to 40 s (bands at 35 k-points) on 4 vCPUs (Intel Xeon), summing to 90 s.", "Together these used 39 vCPU-minutes."]}}